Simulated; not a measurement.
{"step": "Mo(acac)3* → Mo(CH3C(O)CC(CH3)O)(acac)2* + H*", "covered_by": "acac*, 2 in the cell, or 1.1 a nm²", "abbreviations": {"acac": "acetylacetonate, C5H7O2"}, "face": "Mo(110)", "about": "Part of a network of reactions for the thermal atomic layer deposition of Mo on itself. The slab was cut from the crystal at rev-vdW-DF2's lattice (a = 3.149 Å), and is 6.7 Å thick, with its lowest 50% of atoms held. In rev-vdW-DF2's tests of this slab with Cl, CO and an adatom, a finer k-mesh than the energies' moved an energy of adsorption by up to 0.03 eV (1.5%), a wider cell (where the site was the same) by 0.02 eV (0.8%), and more held layers by 0.02 eV (0.9%), where the percentages are of those energies' mean size. ", "method": "Plane-wave PAW DFT in our DFT code. rev-vdW-DF2 made the structures and vibrations, from starts that learned potentials proposed, and r²SCAN+rVV10, optB88-vdW and RPBE are single points on those structures. optB88-vdW is close kin to rev-vdW-DF2, so their agreement shows little. RPBE has no dispersion, so it binds large fragments too weakly, to the slab and to each other. A star marks what is adsorbed. Energies are electronic, with no zero-point energy unless they say so. PET-MAD ran with D3 dispersion. The slab is Mo100, with its lowest 50 atoms held, in a cell of 1.75 nm² by 27.5 Å, with a dipole correction. Its k-mesh is 2×2 shifted for structures and 3×3 for energies, which are extrapolated from a Gaussian smearing of 0.2 eV. Each energy had a search for lower electronic states. rev-vdW-DF2's also tested for a magnet, and the other methods have spin only where it found one. In a bond or a structure the slab's atoms are marked (s) and the layer's (l), and z is from the slab's highest atom under the layer alone. Atoms count as bonded within 1.22 times the sum of their covalent radii plus 0.1 Å, and hollows of different stacking aren't told apart. Wavenumbers are with the slab held still, so by the reduced mass the stretch of a bond to one of its atoms is too low, by up to about half where that atom is much the lighter. The layer is held still too, so the stretch of a heavy atom's bond to one of its light atoms can be several times too low. The layer's copies are spectators, and whatever the equation names is added to them. Every structure has that same count, which stay whole on the slab but are arranged anew, and its energy is taken against the layer alone, as its own search arranged it, which needn't be the lowest way. What is added can squeeze the spectators into the rest of a small cell, which can cost more than on a wide face at this coverage. Only a metal atom that is added, bare or in a complex, may bond to spectators, and not if one of its ligands is their like. Any other bond to one counts as another species, and so as another step. Whether such a layer would form, or last at a process's temperature, isn't tested here. Each reactant and product is at its lowest found, in a cell of its own with the whole layer. But Mo(acac)3* was sought by landing the free molecule, so a lower form may lie behind a barrier. A path may pass through such a form, and the values still count from the given one.", "the_layer_alone_in_rev-vdW-DF2": {"copies_by_their_bonds": {"C to 1 Mo (×2); C to 2 Mo; O to 2 Mo (×2)": 2}}, "search": "The learned potential PET-MAD began 18 scans and 40 guesses with the bonds half made, tried tops in 112 further arrangements of the spectators, and refined the lowest. A further search put DFT's top on the clean face among the spectators. DFT tried only the lowest few paths, and a lower one may exist. Moves between sites, of the spectators too, are taken to be faster than the step.", "known_errors": ["Against 15 barriers of small molecules on Ru, Rh, Ir and NiAl, derived from measurements (three are those of functionals that match molecular beams, one of them RPBE), the mean absolute error was 0.41 eV (46% of the mean size) in rev-vdW-DF2, 0.50 (55%) in r²SCAN+rVV10, 0.35 (39%) in optB88-vdW and 0.16 (18%) in RPBE. On average rev-vdW-DF2 put the 7 from the gas 0.56 eV (77%) too low, the 5 splittings on the surface 0.29 eV (31%) too low and the 3 recombinations 0.28 eV (22%) too high. In rev-vdW-DF2, 29 differences between them of over 0.2 eV (0.87 on average) were 58% off, and 86% had the right sign. So rev-vdW-DF2 missed our pass mark (0.2 eV and 25%, with differences under 50% off and 85% right in sign). RPBE met it. Trends between faces are barely tested. No measured case had a halogen, a precursor or a large ligand, or was on Mo or a silicide.", "In all 26 whole reactions that were checked against tabulated enthalpies (of metal halides, carbonyls and RuO₄), all four methods put the way from the gaseous precursor to the film too far uphill, by a mean 1.6 to 1.9 eV a molecule (47% to 57% of the mean size). Their spread doesn't show this error, and how it's shared among the steps is unknown.", "That check is of clean faces. Among spectators only two values were checked, water's binding among O on Ru and CO's barrier to burning among O on Rh (with 0.44 of a layer, against the measured 0.5), and the mean absolute error was 0.18 eV (20% of the mean size) in rev-vdW-DF2, 0.33 (37%) in r²SCAN+rVV10, 0.18 (21%) in optB88-vdW and 0.27 (30%) in RPBE. These are too few for a pass.", "A lower arrangement may exist. A fragment that is no step's reactant has seldom had such a start.", "Of 161 random states and tops on covered faces, a search twice as long from another seed found one lower by over 0.1 eV for 29 (18%), by 1.12 eV at most, and only a higher one for 25. It found one for 1 of the 2 that had none.", "In 14 random cases with no spin in the narrower cells, VASP's r²SCAN+rVV10 gave the saddles' heights over their two ends within 0.008 eV of this program's on average (1.0% of their mean size), and 0.04 eV at worst."], "outcome": "The top is a saddle that was converged on DFT's forces, with a negative curvature along its mode. DFT relaxations from its two sides gave the structures before and after it. Those could stop at 0.05 eV/Å, so either may be a shelf and no true minimum.", "top_above_the_reactants_eV": {"covered": {"rev-vdW-DF2": 0.36, "r²SCAN+rVV10": 0.36, "optB88-vdW": 0.39, "RPBE": 0.34, "range": "0.05 eV, 14% of their mean size (0.03 eV without RPBE)"}, "clean": {"rev-vdW-DF2": 0.64, "r²SCAN+rVV10": 0.88, "optB88-vdW": 0.65, "RPBE": 0.63}}, "top_above_the_free_molecule_eV": {"covered": {"rev-vdW-DF2": -5.76, "r²SCAN+rVV10": -6.0, "optB88-vdW": -5.49, "RPBE": -0.14, "range": "5.86 eV, 135% of their mean size (0.51 eV without RPBE)", "signs": "agree"}, "clean": {"rev-vdW-DF2": -6.19, "r²SCAN+rVV10": -6.41, "optB88-vdW": -5.86, "RPBE": -1.36}}, "rise_of_the_top_from_the_clean_face_eV": {"rev-vdW-DF2": 0.43, "r²SCAN+rVV10": 0.4, "optB88-vdW": 0.36, "RPBE": 1.22, "range": "0.86 eV, 143% of their mean size (0.07 eV without RPBE)", "signs": "agree"}, "entrance": "PET-MAD pressed the molecule through the layer onto the slab and lifted it off in several ways, and DFT relaxed only the highest point of the lowest one or two, with the height of its centre held and springs that keep its bonds from stretching far, which can raise it. A point whose layer then moved by over 0.8 Å is passed over, so the easiest way in may be lower. It lay 5.5 Å from the slab, and at -0.24 eV against the free molecule in rev-vdW-DF2. So no clear barrier over the gas was seen, but the potential may hide one further in. The layer moved by up to 0.5 Å in that relaxation, so a point further in may lie higher.", "rates": {"about": "By transition-state theory, at kT/h over the highest in free energy of the top and the two sides, with no tunnelling, diffusion or count of equivalent paths. Where two fragments meet, a constant is per site, and is to be multiplied by both coverages. The adsorbate's atoms vibrate harmonically on a rigid slab, with imaginary modes and those under 50 cm⁻¹ raised to that, which understates the entropy of what is loosely bound. They leave out the layer's own vibrations and the entropy of its arrangements. The products apart have no energy here, so no rise to them is counted.", "°C": [200, 300, 400], "forward": {"rev-vdW-DF2_zero_point_change_to_the_top_eV": -0.12, "rev-vdW-DF2_prefactor_over_the_top_at_300_°C_per_s": "2.2e+13", "log10_rate_constant_per_s": {"rev-vdW-DF2": [10.8, 11.3, 11.7], "r²SCAN+rVV10": [10.7, 11.2, 11.6], "optB88-vdW": [10.4, 11.0, 11.4], "RPBE": [11.0, 11.4, 11.8], "range": [0.6, 0.4, 0.4], "range_without_RPBE": [0.4, 0.3, 0.3]}}, "from_the_gas": {"about": "Of an ideal gas that is trapped at every collision, and then either leaves or takes this step, on 15 sites a nm². It assumes a free way to where the path begins, which may be a ready hole in the layer, so the real chance may be orders of magnitude lower.", "collisions_per_site_and_s_at_10_Pa": [4100.0, 3700.0, 3400.0], "log10_chance_per_collision_if_the_way_in_is_free": {"rev-vdW-DF2": [0.0, 0.0, 0.0], "r²SCAN+rVV10": [0.0, 0.0, 0.0], "optB88-vdW": [0.0, 0.0, 0.0], "RPBE": [-7.2, -7.9, -8.4], "range": [7.2, 7.9, 8.4], "range_without_RPBE": [0.0, 0.0, 0.0]}}}, "in_rev-vdW-DF2": {"apart": {"Mo(acac)3*": "Mo to 4 Mo; C to 1 Mo (×4); H to 1 Mo (×3); C to 3 Mo; O to 1 Mo (×4); C to 2 Mo (×2); O to 2 Mo"}, "along_the_path": {"before": {"eV_against_the_top_on_the_structures_mesh": -0.36, "parting_C22–H23_Å": 1.14, "bonded": "Mo to 4 Mo; C to 1 Mo (×4); H to 1 Mo (×3); C to 3 Mo; O to 1 Mo (×4); C to 2 Mo (×2); O to 2 Mo"}, "top": {"eV_against_the_top_on_the_structures_mesh": 0.0, "parting_C22–H23_Å": 1.52, "bonded": "Mo to 4 Mo; C to 1 Mo (×5); H to 1 Mo (×3); C to 3 Mo; O to 1 Mo (×4); C to 2 Mo (×2); O to 2 Mo"}, "after": {"eV_against_the_top_on_the_structures_mesh": -1.08, "parting_C22–H23_Å": 3.06, "bonded": "Mo to 4 Mo; C to 1 Mo (×4); H to 1 Mo (×2); C to 3 Mo; O to 1 Mo (×4); C to 2 Mo (×2); O to 2 Mo; H to 3 Mo"}}, "at_the_top": {"bonds_to_the_slab_Å": {"Mo1–Mo(s)": [2.6, 2.64, 2.93, 2.98], "C2–Mo(s)": [2.69], "H3–Mo(s)": [2.12], "C6–Mo(s)": [2.58, 2.65, 2.65], "O7–Mo(s)": [2.12], "C8–Mo(s)": [2.25], "C10–Mo(s)": [2.47, 2.69], "C11–Mo(s)": [2.69], "H13–Mo(s)": [2.11], "O15–Mo(s)": [2.13], "C20–Mo(s)": [2.3], "O21–Mo(s)": [2.13, 2.15], "C22–Mo(s)": [2.2, 2.32], "H23–Mo(s)": [1.8], "C24–Mo(s)": [2.69], "O29–Mo(s)": [2.17], "O43–Mo(s)": [2.2]}, "own_bonds_Å": {"C2–C6": 1.52, "Mo1–O7": 2.13, "C6–O7": 1.41, "C6–C8": 1.45, "C8–C10": 1.43, "C10–C11": 1.51, "Mo1–O15": 2.09, "C10–O15": 1.39, "C16–C20": 1.51, "C20–O21": 1.4, "C20–C22": 1.48, "C22–C24": 1.41, "C24–C25": 1.5, "Mo1–O29": 2.11, "C24–O29": 1.36, "C30–C34": 1.5, "Mo1–O35": 2.11, "C34–O35": 1.29, "C34–C36": 1.41, "C36–C38": 1.4, "C38–C39": 1.48, "Mo1–O43": 2.09, "C38–O43": 1.32}, "bader_charge_e": -2.91, "bader_charges_e": {"Mo1": 1.38, "C2": -0.02, "C6": 0.29, "O7": -1.08, "C8": -0.17, "C10": 0.31, "C11": -0.03, "O15": -1.1, "C16": 0.03, "C20": 0.33, "O21": -1.1, "C22": -0.36, "C24": 0.49, "C25": 0.03, "O29": -1.14, "C30": 0.02, "C34": 0.74, "O35": -1.14, "C36": -0.05, "C38": 0.61, "C39": -0.05, "O43": -1.16}, "work_function_eV": {"the_layer_alone": 4.14, "with_it": 3.35}, "wavenumbers_cm-1": "1037i 43 63 86 98 102 112 114 133 136 146 164 168 173 178 189 196 199 203 208 228 233 240 250 251 261 268 270 277 283 297 302 306 315 317 346 376 378 391 423 439 447 457 463 473 507 521 544 547 567 584 595 608 616 625 657 709 767 784 793 835 857 914 931 935 956 967 983 987 994 994 1004 1005 1008 1019 1023 1045 1110 1128 1165 1170 1198 1205 1247 1252 1305 1326 1331 1339 1343 1348 1350 1358 1368 1372 1390 1401 1416 1418 1421 1423 1423 1433 1447 1459 1484 1497 1522 1665 2487 2524 2620 2731 2892 2905 2921 2942 2944 2991 2996 3011 3018 3031 3035 3043 3052 3055 3073 3099", "to_the_nearest_spectators_Å": ["H19–H(l) 1.92", "H5–H(l) 2.12"], "structure_Å": "Mo1 0.00 0.00 1.94; C2 -2.57 3.57 2.58; H3 -3.47 3.78 1.92; H4 -2.26 4.54 2.98; H5 -3.00 2.96 3.39; C6 -1.41 2.82 1.97; O7 -1.57 1.43 2.06; C8 -0.13 3.46 2.19; H9 -0.15 4.45 2.65; C10 1.17 2.93 1.94; C11 2.34 3.67 2.53; H12 2.69 3.13 3.43; H13 3.29 3.70 1.90; H14 2.08 4.70 2.79; O15 1.40 1.55 1.92; C16 -2.17 -6.14 3.21; H17 -1.53 -5.94 4.09; H18 -2.28 -7.22 3.10; H19 -3.16 -5.70 3.41; C20 -1.55 -5.56 1.96; O21 -0.48 -6.34 1.53; C22 -1.48 -4.11 1.69; H23 -2.84 -3.44 1.62; C24 -0.74 -3.13 2.37; C25 0.03 -3.38 3.63; H26 0.29 -4.45 3.70; H27 0.95 -2.79 3.68; H28 -0.59 -3.11 4.50; O29 -1.04 -1.83 2.07; C30 0.83 0.30 6.27; H31 0.04 -0.35 6.68; H32 1.74 0.17 6.88; H33 0.47 1.34 6.36; C34 1.06 -0.04 4.82; O35 0.05 0.15 4.05; C36 2.32 -0.50 4.40; H37 3.12 -0.52 5.14; C38 2.67 -0.92 3.12; C39 4.07 -1.21 2.73; H40 4.76 -1.30 3.58; H41 4.12 -2.14 2.11; H42 4.44 -0.37 2.09; O43 1.79 -1.06 2.15; Mo(s) -1.85 1.13 -0.03; Mo(s) -1.00 -1.41 -0.05; Mo(s) 0.95 1.23 -0.14; Mo(s) 1.76 -1.37 -0.03; Mo(s) -2.80 3.76 -0.09; Mo(s) -0.06 3.71 -0.05; Mo(s) 2.71 3.75 -0.14; Mo(s) -1.86 -6.53 -0.10; Mo(s) 0.91 -6.55 -0.08; Mo(s) -2.74 -3.97 -0.10; Mo(s) -0.01 -3.93 -0.10; H(l) -4.27 -4.20 2.97; H(l) -4.85 2.27 2.62"}}, "run_times": ["a search for a fragment's layers with the learned potential PET-MAD (212 atoms): 4,289 s on 16 vCPUs (AMD EPYC).", "anneals by molecular dynamics, and relaxations with a learned potential, and not DFT (128 atoms): 132 s on one shared H100.", "relaxations with a learned potential, and not DFT (128 atoms): 2 s on one shared H100.", "rev-vdW-DF2 relaxation of a slab in our DFT code, 5 runs (128 atoms): 343 to 617 s each on 16 vCPUs (AMD EPYC).", "a run of our DFT code that needed more memory, 2 runs (128 to 171 atoms): 358 to 486 s each on 16 vCPUs (AMD EPYC, Intel Xeon).", "rev-vdW-DF2 single point on a slab in our DFT code, with a search for lower electronic states, 2 runs (128 to 171 atoms): 346 to 390 s each on 32 vCPUs (AMD EPYC).", "a search for a fragment's poses with the learned potential PET-MAD (143 atoms): 2,936 s on 16 vCPUs (AMD EPYC).", "a search for a step's saddles with the learned potential PET-MAD, 3 runs (143 to 171 atoms): 1,556 to 3,826 s each on 16 vCPUs (AMD EPYC, Intel Xeon).", "a search for a fragment's poses among spectators with the learned potential PET-MAD (171 atoms): 3,036 s on 16 vCPUs (Intel Xeon).", "rev-vdW-DF2 search for a saddle and its ends in our DFT code, with the learned potential PET-MAD choosing the steps, 3 runs (171 atoms): 1,744 to 5,255 s each on 16 vCPUs (AMD EPYC, Intel Xeon).", "r²SCAN+rVV10 single point on a slab in our DFT code, with a search for lower electronic states, 2 runs (128 to 171 atoms): 421 to 638 s each on 16 vCPUs (AMD EPYC, Intel Xeon).", "optB88-vdW single point on a slab in our DFT code, with a search for lower electronic states, 2 runs (128 to 171 atoms): 195 to 291 s each on 16 vCPUs (AMD EPYC, Intel Xeon).", "RPBE single point on a slab in our DFT code, with a search for lower electronic states, 2 runs (128 to 171 atoms): 145 to 411 s each on 16 vCPUs (AMD EPYC, Intel Xeon).", "rev-vdW-DF2 single point on a slab in our DFT code, with a search for lower electronic states (128 atoms): 111 s on 16 vCPUs (AMD EPYC).", "rev-vdW-DF2 force constants of an adsorbate by finite differences in our DFT code, 8 runs (171 atoms): 1,344 to 2,465 s each on 16 vCPUs (AMD EPYC, Intel Xeon)."]}